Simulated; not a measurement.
{"material": "amorphous Hf₁O₁.₇₁N₀.₁₉ on monolayer MoS₂", "family": "amorphous insulators on monolayer channels", "design": {"channel": "MoS2", "host": "Hf", "guest": null, "share": 0.3, "nitrogen": 0.1}, "what": "one periodic stack of amorphous Hf₁O₁.₇₁N₀.₁₉ and monolayer MoS₂, with two interfaces", "formula": "Hf38Mo12H8N8O68S24", "method": "A stack is periodic, with one perfect trigonal prismatic sheet of 12 formula units between the two faces of a film of the insulator. The film was melted and quenched alone by the learned potential PET-MAD, with every mass set to 25 u, and four hydrogens on each face, which extra anions balance (two H₂O in an oxide). Restraints kept it within 21 Å, the anions apart, and each hydrogen on an anion near its face. That potential, with D3's dispersion, laid the sheet on the film and set the stack's height. Then r²SCAN+rVV10 relaxed its atoms for up to about eight steps at Γ, and r²SCAN at one other k-point lined up the sheet and the film's middle by the potentials at their atoms. The insulator's edges are medians over 6 cells of the glass alone, which PET-MAD quenched and r²SCAN relaxed. They are from PBE0 with 1/ε∞ of exact exchange, in one snapshot of PET-MAD's zero-point and 300 K vibrations. The sheet is cut from the 2H crystal, as r²SCAN+rVV10 relaxes that. Its edges are the free sheet's in HSE06, each moved as spin–orbit coupling moves r²SCAN's. The code is our DFT code, but for the crystal, the spin–orbit shifts and the glass's ε∞, which are VASP's.", "check_against_measurements": {"summary": "This method failed its check, against 20 barriers for holes by photoemission on MoS₂ and WS₂ of one or more layers. A change of insulator was 1.31 eV off (root mean square), where 0.5 was allowed and predicting no change gives 1.28. The values were 1.0 eV off, and the worst, one each of TiO₂ and ZnO, 2.5 eV. Three changes of channel on silica were 0.95 eV off, against 0.57. Six conduction edges by internal photoemission were from 0.4 eV too low to 1.4 eV too high. These figures are from before hydrogen was tethered to the anions in the melt. The channel's gap, which the barrier for electrons subtracts, is unchecked, as are the density, the permittivity and the bonds.", "properties": {}}, "caveats": ["The barriers rest on the dipoles of the film's faces, which the potential and the assumed amount of hydrogen set, and the standard errors leave that out. The potential feels no long-range field, and nothing keeps a film unpolarised. So a stack's barriers are for the film's middle, between faces whose own can differ by 2 eV. An insulator that is grown on a sheet may meet it quite differently, and its screening of the sheet's gap isn't included.", "A stack has a gap if r²SCAN gives it over 0.3 eV at its one k-point. The others are averaged in, and the mean is unsound if they are the majority.", "By our own rule, a cell is partly crystallised if its cations' strongest Bragg peak is over half a perfect crystal's. Glassy ones have 0.15 to 0.4 of it, and some lie between.", "The hybrid's gaps of these glasses can miss those of real films by about 2 eV either way. Silica's is 9.9 eV against a measured 8.9 (Afanas'ev and Stesmans, 2000).", "The quick quench leaves defects in some films, such as molecules of water, or silicon with under four anions."], "against_photoemission": "This very pair wasn't compared. In the check's HfO₂ on multilayer MoS₂, the barrier for holes is 0.19 eV above the median of 2 series of measurements (whose values span 0.2 eV). Nitrogen moves the valence edge, and this design may miss by another amount.", "this_stack": {"electron_barrier_ev": 2.122, "hole_barrier_ev": 1.086, "r2scan_gap_at_one_k_point_ev": 1.778}, "mean_of_all_stacks": {"electron_barrier_ev": 2.334, "hole_barrier_ev": 0.873, "percent_with_a_gap": 100.0}, "partly_crystallised": false, "strongest_bragg_peak_of_the_cations": 0.27, "closest_pair_across_without_hydrogen": {"atoms": "S–O", "angstrom": 2.94}, "hydrogens_on_no_anion": 0, "oxygens_with_two_or_more_hydrogens": 0, "quench_ps": 13.8, "structure_from_learned_potential": {"lattice_angstrom": [[11.0, 0.0, 0.0], [-5.5, 9.526, 0.0], [0.0, 0.0, 24.07]], "sites_fractional": [["Mo", 0.1998, 0.6618, 0.0573], ["S", 0.8649, 0.3281, 0.9927], ["S", 0.8661, 0.3297, 0.1219], ["Mo", 0.3653, 0.9958, 0.0579], ["S", 0.0329, 0.663, 0.9928], ["S", 0.0343, 0.6629, 0.1213], ["Mo", 0.1985, 0.1626, 0.0578], ["S", 0.865, 0.8291, 0.9932], ["S", 0.8657, 0.8302, 0.1219], ["Mo", 0.3647, 0.4947, 0.0578], ["S", 0.0323, 0.1624, 0.9933], ["S", 0.0323, 0.1636, 0.1222], ["Mo", 0.5334, 0.8288, 0.0583], ["S", 0.1996, 0.4959, 0.9926], ["S", 0.1983, 0.4955, 0.122], ["Mo", 0.5306, 0.3279, 0.0575], ["S", 0.1991, 0.9964, 0.9933], ["S", 0.1982, 0.9963, 0.1225], ["Mo", 0.6984, 0.6621, 0.0579], ["S", 0.3645, 0.3288, 0.993], ["S", 0.3645, 0.3287, 0.1224], ["Mo", 0.8654, 0.9967, 0.0576], ["S", 0.5322, 0.6615, 0.9938], ["S", 0.5312, 0.6605, 0.1227], ["Mo", 0.6988, 0.1627, 0.0577], ["S", 0.3684, 0.8292, 0.9941], ["S", 0.3654, 0.8288, 0.1225], ["Mo", 0.866, 0.495, 0.0571], ["S", 0.5317, 0.1617, 0.9931], ["S", 0.5321, 0.1627, 0.1223], ["Mo", 0.0327, 0.8297, 0.0575], ["S", 0.6983, 0.4955, 0.993], ["S", 0.6988, 0.4946, 0.1214], ["Mo", 0.0321, 0.3291, 0.0572], ["S", 0.6985, 0.996, 0.9931], ["S", 0.6997, 0.9978, 0.1223], ["O", 0.2424, 0.8394, 0.8878], ["Hf", 0.8922, 0.6289, 0.7049], ["Hf", 0.8638, 0.1355, 0.5941], ["O", 0.6921, 0.5809, 0.6624], ["O", 0.8265, 0.281, 0.4134], ["O", 0.1657, 0.996, 0.5906], ["O", 0.7564, 0.4068, 0.7055], ["Hf", 0.815, 0.2618, 0.6953], ["O", 0.2253, 0.8789, 0.261], ["O", 0.2253, 0.5778, 0.8101], ["O", 0.2862, 0.8723, 0.4556], ["Hf", 0.1178, 0.0931, 0.5311], ["Hf", 0.2558, 0.3292, 0.3741], ["O", 0.9386, 0.3142, 0.7627], ["O", 0.8808, 0.6603, 0.2247], ["Hf", 0.2562, 0.6983, 0.7265], ["Hf", 0.6512, 0.9092, 0.3128], ["N", 0.0053, 0.564, 0.3122], ["O", 0.8934, 0.8094, 0.7102], ["O", 0.3824, 0.7272, 0.5212], ["Hf", 0.452, 0.3336, 0.5174], ["O", 0.0625, 0.1559, 0.6067], ["O", 0.7599, 0.5371, 0.4255], ["N", 0.0221, 0.2432, 0.8486], ["N", 0.6785, 0.0912, 0.7399], ["Hf", 0.813, 0.1446, 0.8174], ["O", 0.742, 0.416, 0.5846], ["Hf", 0.4987, 0.0736, 0.7805], ["O", 0.6015, 0.728, 0.5787], ["O", 0.8815, 0.8522, 0.5862], ["Hf", 0.5282, 0.3556, 0.3029], ["Hf", 0.7122, 0.6677, 0.2638], ["Hf", 0.9445, 0.7091, 0.454], ["O", 0.5633, 0.9774, 0.372], ["O", 0.7555, 0.6878, 0.5008], ["O", 0.1798, 0.4308, 0.3379], ["O", 0.7703, 0.9508, 0.8008], ["Hf", 0.5846, 0.3472, 0.6478], ["O", 0.266, 0.3207, 0.5484], ["O", 0.8328, 0.798, 0.4101], ["O", 0.5207, 0.7801, 0.8797], ["Hf", 0.9445, 0.4665, 0.5742], ["N", 0.9844, 0.3473, 0.633], ["O", 0.4631, 0.1653, 0.2597], ["Hf", 0.628, 0.6222, 0.4133], ["O", 0.4714, 0.4312, 0.3718], ["O", 0.6073, 0.7894, 0.4509], ["O", 0.9542, 0.6301, 0.6297], ["O", 0.5402, 0.9548, 0.2611], ["O", 0.3103, 0.2767, 0.2971], ["Hf", 0.142, 0.3732, 0.7853], ["N", 0.3957, 0.8584, 0.7794], ["O", 0.3082, 0.6081, 0.4296], ["O", 0.068, 0.6656, 0.7394], ["O", 0.5784, 0.0282, 0.4749], ["O", 0.231, 0.5096, 0.706], ["O", 0.8416, 0.0389, 0.3373], ["N", 0.918, 0.082, 0.5089], ["Hf", 0.5104, 0.584, 0.6411], ["O", 0.5586, 0.477, 0.5787], ["Hf", 0.6947, 0.9209, 0.7241], ["O", 0.1452, 0.2461, 0.7164], ["N", 0.8452, 0.0345, 0.6696], ["O", 0.5629, 0.4833, 0.2399], ["O", 0.4102, 0.3795, 0.6724], ["Hf", 0.3433, 0.756, 0.8519], ["Hf", 0.6018, 0.1441, 0.5461], ["O", 0.6881, 0.8334, 0.2361], ["Hf", 0.6066, 0.1636, 0.4116], ["O", 0.4649, 0.497, 0.4737], ["O", 0.9452, 0.6273, 0.5279], ["Hf", 0.311, 0.2033, 0.7359], ["O", 0.6388, 0.1377, 0.8433], ["O", 0.1396, 0.1142, 0.3795], ["Hf", 0.4593, 0.8091, 0.5951], ["O", 0.7306, 0.5483, 0.3236], ["Hf", 0.7396, 0.8642, 0.5173], ["O", 0.6938, 0.1776, 0.6255], ["Hf", 0.4323, 0.8236, 0.4384], ["Hf", 0.1661, 0.592, 0.3664], ["Hf", 0.8394, 0.4638, 0.3657], ["O", 0.1567, 0.331, 0.4471], ["Hf", 0.4005, 0.9712, 0.3036], ["Hf", 0.1786, 0.36, 0.6444], ["Hf", 0.9512, 0.9505, 0.3599], ["O", 0.4622, 0.2059, 0.5848], ["O", 0.0146, 0.5746, 0.4218], ["O", 0.3276, 0.5519, 0.6015], ["Hf", 0.9574, 0.2702, 0.4701], ["O", 0.4292, 0.9685, 0.5739], ["O", 0.2902, 0.1596, 0.4787], ["O", 0.5745, 0.26, 0.4803], ["O", 0.9156, 0.8453, 0.2899], ["O", 0.6648, 0.9735, 0.5663], ["O", 0.3272, 0.3607, 0.7952], ["O", 0.4053, 0.096, 0.3729], ["O", 0.3229, 0.784, 0.3515], ["O", 0.0577, 0.9202, 0.4777], ["O", 0.6202, 0.7174, 0.3352], ["O", 0.526, 0.7577, 0.6801], ["O", 0.0763, 0.8384, 0.3717], ["O", 0.1818, 0.02, 0.695], ["Hf", 0.2304, 0.998, 0.4234], ["Hf", 0.7867, 0.6317, 0.5774], ["Hf", 0.2912, 0.5113, 0.5061], ["O", 0.0819, 0.4492, 0.5196], ["O", 0.6573, 0.2904, 0.3414], ["Hf", 0.3276, 0.0146, 0.6369], ["O", 0.8273, 0.2664, 0.5328], ["O", 0.3138, 0.8187, 0.6555], ["N", 0.4637, 0.1649, 0.6972], ["O", 0.3573, 0.1294, 0.8015], ["Hf", 0.9923, 0.9655, 0.6558], ["Hf", 0.0386, 0.7522, 0.288], ["H", 0.4891, 0.1634, 0.2214], ["H", 0.8639, 0.573, 0.2088], ["H", 0.2576, 0.2078, 0.2692], ["H", 0.6478, 0.8541, 0.2044], ["H", 0.0538, 0.2114, 0.8825], ["H", 0.3636, 0.3527, 0.8304], ["H", 0.6118, 0.826, 0.862], ["H", 0.218, 0.9064, 0.8743]]}, "structure_after_r2scan": {"lattice_angstrom": [[11.0, 0.0, 0.0], [-5.5, 9.526, 0.0], [0.0, 0.0, 24.07]], "sites_fractional": [["Mo", 0.2186, 0.6459, 0.0515], ["S", 0.885, 0.3131, 0.9858], ["S", 0.8849, 0.313, 0.1158], ["Mo", 0.3846, 0.9794, 0.0513], ["S", 0.0525, 0.6472, 0.9864], ["S", 0.0522, 0.6465, 0.1161], ["Mo", 0.2186, 0.1466, 0.0519], ["S", 0.8853, 0.8131, 0.9862], ["S", 0.8856, 0.8155, 0.1157], ["Mo", 0.3855, 0.4797, 0.0519], ["S", 0.0528, 0.1468, 0.9865], ["S", 0.0512, 0.1467, 0.1162], ["Mo", 0.5524, 0.8125, 0.0513], ["S", 0.2194, 0.48, 0.9863], ["S", 0.2179, 0.4792, 0.1163], ["Mo", 0.5512, 0.3125, 0.0513], ["S", 0.2183, 0.981, 0.9869], ["S", 0.2186, 0.9797, 0.1167], ["Mo", 0.719, 0.6466, 0.0516], ["S", 0.3848, 0.3131, 0.9866], ["S", 0.3854, 0.3129, 0.1167], ["Mo", 0.8852, 0.9805, 0.0508], ["S", 0.5523, 0.6454, 0.9869], ["S", 0.5525, 0.6464, 0.1166], ["Mo", 0.7179, 0.1469, 0.0508], ["S", 0.386, 0.8118, 0.987], ["S", 0.3854, 0.8127, 0.1163], ["Mo", 0.8856, 0.4797, 0.051], ["S", 0.5504, 0.1459, 0.9861], ["S", 0.5513, 0.1461, 0.1162], ["Mo", 0.0521, 0.8138, 0.0514], ["S", 0.7182, 0.4796, 0.9864], ["S", 0.7186, 0.4787, 0.1158], ["Mo", 0.0517, 0.3133, 0.051], ["S", 0.718, 0.9798, 0.9858], ["S", 0.719, 0.9812, 0.1155], ["O", 0.2776, 0.8705, 0.8852], ["Hf", 0.8908, 0.6345, 0.707], ["Hf", 0.8523, 0.1369, 0.598], ["O", 0.6872, 0.589, 0.6639], ["O", 0.8175, 0.2839, 0.4156], ["O", 0.1576, 0.9996, 0.5926], ["O", 0.7497, 0.4155, 0.7088], ["Hf", 0.8127, 0.2752, 0.698], ["O", 0.2184, 0.8826, 0.2635], ["O", 0.2322, 0.5897, 0.8104], ["O", 0.2708, 0.8699, 0.4557], ["Hf", 0.107, 0.0949, 0.5335], ["Hf", 0.2507, 0.3336, 0.3784], ["O", 0.9363, 0.3264, 0.7652], ["O", 0.8758, 0.6648, 0.2244], ["Hf", 0.2594, 0.7044, 0.7272], ["Hf", 0.6404, 0.9099, 0.3155], ["N", 0.0002, 0.5691, 0.3141], ["O", 0.8933, 0.8133, 0.7124], ["O", 0.3738, 0.7323, 0.5232], ["Hf", 0.4422, 0.3362, 0.5211], ["O", 0.0507, 0.1577, 0.6092], ["O", 0.7535, 0.5436, 0.4257], ["N", 0.0205, 0.2497, 0.8486], ["N", 0.6771, 0.1065, 0.7427], ["Hf", 0.8099, 0.1545, 0.8191], ["O", 0.7334, 0.4199, 0.5876], ["Hf", 0.4952, 0.0823, 0.7837], ["O", 0.5942, 0.7339, 0.5812], ["O", 0.8738, 0.8573, 0.5876], ["Hf", 0.5223, 0.361, 0.3045], ["Hf", 0.7063, 0.671, 0.2653], ["Hf", 0.937, 0.712, 0.4558], ["O", 0.5567, 0.9824, 0.3745], ["O", 0.7444, 0.6889, 0.5026], ["O", 0.1713, 0.4311, 0.3415], ["O", 0.7625, 0.9587, 0.8024], ["Hf", 0.5775, 0.3535, 0.6511], ["O", 0.2573, 0.3231, 0.5528], ["O", 0.8251, 0.8044, 0.4129], ["O", 0.536, 0.7804, 0.8756], ["Hf", 0.9362, 0.47, 0.576], ["N", 0.9782, 0.3524, 0.6351], ["O", 0.4555, 0.1694, 0.2615], ["Hf", 0.6199, 0.6277, 0.4169], ["O", 0.4672, 0.4384, 0.3735], ["O", 0.5978, 0.7933, 0.4534], ["O", 0.9474, 0.6336, 0.6312], ["O", 0.5334, 0.9605, 0.2634], ["O", 0.3035, 0.2791, 0.3011], ["Hf", 0.1399, 0.3813, 0.7852], ["N", 0.4097, 0.8673, 0.7784], ["O", 0.2995, 0.6105, 0.4323], ["O", 0.0699, 0.6711, 0.7388], ["O", 0.5644, 0.0313, 0.4772], ["O", 0.2266, 0.5139, 0.7062], ["O", 0.831, 0.0395, 0.3387], ["N", 0.9088, 0.0859, 0.5115], ["Hf", 0.5042, 0.5901, 0.6437], ["O", 0.5502, 0.482, 0.5811], ["Hf", 0.6766, 0.9284, 0.7278], ["O", 0.1387, 0.2515, 0.7179], ["N", 0.8309, 0.0314, 0.6722], ["O", 0.5569, 0.4872, 0.2408], ["O", 0.4052, 0.3855, 0.6755], ["Hf", 0.36, 0.7657, 0.8508], ["Hf", 0.5948, 0.15, 0.5489], ["O", 0.6768, 0.8334, 0.2379], ["Hf", 0.5977, 0.1682, 0.4143], ["O", 0.4539, 0.4978, 0.4761], ["O", 0.9353, 0.6294, 0.5293], ["Hf", 0.3039, 0.2065, 0.7384], ["O", 0.6357, 0.1466, 0.8465], ["O", 0.1299, 0.1175, 0.3816], ["Hf", 0.4517, 0.8146, 0.5967], ["O", 0.7263, 0.5495, 0.323], ["Hf", 0.7327, 0.8682, 0.5197], ["O", 0.688, 0.184, 0.6285], ["Hf", 0.4226, 0.8276, 0.4411], ["Hf", 0.1601, 0.5951, 0.3682], ["Hf", 0.8326, 0.4662, 0.3673], ["O", 0.1485, 0.3309, 0.4509], ["Hf", 0.3933, 0.9748, 0.3063], ["Hf", 0.172, 0.3623, 0.6448], ["Hf", 0.9422, 0.9532, 0.3613], ["O", 0.455, 0.2111, 0.5881], ["O", 0.0069, 0.5774, 0.4232], ["O", 0.3211, 0.5556, 0.6022], ["Hf", 0.949, 0.2739, 0.4728], ["O", 0.4225, 0.9747, 0.5762], ["O", 0.2814, 0.1626, 0.4814], ["O", 0.567, 0.2664, 0.4831], ["O", 0.9072, 0.8476, 0.2914], ["O", 0.655, 0.9782, 0.5675], ["O", 0.3214, 0.3652, 0.7982], ["O", 0.3962, 0.0988, 0.3756], ["O", 0.3203, 0.7857, 0.3528], ["O", 0.0479, 0.9233, 0.4797], ["O", 0.6137, 0.7195, 0.3374], ["O", 0.5114, 0.7616, 0.6819], ["O", 0.0678, 0.8429, 0.373], ["O", 0.1754, 0.0275, 0.6965], ["Hf", 0.2206, 0.0023, 0.4257], ["Hf", 0.779, 0.6356, 0.5794], ["Hf", 0.2832, 0.5157, 0.5093], ["O", 0.0746, 0.4531, 0.5219], ["O", 0.6479, 0.2932, 0.3438], ["Hf", 0.3199, 0.0198, 0.6388], ["O", 0.8191, 0.2714, 0.5348], ["O", 0.3062, 0.8255, 0.6573], ["N", 0.4573, 0.17, 0.7004], ["O", 0.3469, 0.1296, 0.8042], ["Hf", 0.9826, 0.9687, 0.6583], ["Hf", 0.0313, 0.7559, 0.2894], ["H", 0.4871, 0.1671, 0.2242], ["H", 0.8576, 0.5767, 0.2086], ["H", 0.2489, 0.2027, 0.2762], ["H", 0.6406, 0.8584, 0.2062], ["H", 0.0539, 0.2121, 0.8801], ["H", 0.3529, 0.3528, 0.834], ["H", 0.6277, 0.8307, 0.8581], ["H", 0.2452, 0.9292, 0.8688]]}, "definitions": "The barrier for holes is the channel's valence edge less the insulator's, and that for electrons is the insulator's conduction edge less the channel's. By our own rule, the glass's valence edge passes over one filled level for every 20 anions, which in oxides usually puts it 0.2 to 0.7 eV under the highest, and with nitrogen can put it further. Its conduction edge passes over up to as many empty levels that are spread over fewer than ten atoms.", "run_times": ["r²SCAN and HSE06 on the channel in our DFT code, 2 runs (3 to 12 atoms): 8 to 30 s each on 16 vCPUs (AMD EPYC, Intel Xeon).", "melt, quench and vibrations of the glass with PET-MAD, 6 runs (99 atoms): 1,754 to 2,446 s each on 4 vCPUs (AMD EPYC).", "r²SCAN relaxation of the glass in our DFT code, 6 runs (99 atoms): 129 to 827 s each on 16 vCPUs (AMD EPYC, Intel Xeon).", "levels of the glass in our DFT code, once with HSE06 and twice with dielectric-dependent PBE0, 6 runs (99 atoms): 423 to 873 s each on 16 vCPUs (AMD EPYC, Intel Xeon).", "melt and quench of the film with PET-MAD, 16 runs (122 atoms): 1,343 to 2,650 s each on 4 vCPUs (AMD EPYC).", "relaxation of the sheet on the film with PET-MAD and D3, 16 runs (158 atoms): 455 to 1,662 s each on 4 vCPUs (AMD EPYC).", "r²SCAN+rVV10 relaxation of the stack in our DFT code, 16 runs (158 atoms): 114 to 162 s each on 16 vCPUs (AMD EPYC)."]}